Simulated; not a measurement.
{"formula": "Ra3SrTe4", "space_group": "Cmmm", "property": "relaxed structure and formation energy", "method": {"name": "r²SCAN+rVV10", "program": "dft", "known_error": "On compounds with a large volume per atom in our tests, it missed measured formation enthalpies by 0.06 eV per atom and volumes by 1.7% on average."}, "notes": ["A learned potential took the relaxation's first steps, and DFT finished it. No distortion of lower symmetry was looked for, except any that an order of spins or orbitals brings, so the crystal may be unstable against one.", "The values with spin–orbit coupling rest on a further run, with no atom moved. All the others leave it out.", "The hull is built from a list of measured and predicted phases of these elements, in the same method. Most of those were relaxed by a learned potential and then loosely by DFT, which in a few left the potential's cell as it was.", "A label such as Ra1 counts that element's sites, in the structure's order.", "The formation energy is relative to bcc Ra, fcc Sr (ferromagnetic in r²SCAN+rVV10, unlike the real metal; the moments lower that metal by about 8 meV per Sr atom) and trigonal Te.", "Our list of phases has no other structure of this formula, so none was compared.", "Nearly all the compounds of Ra from which the hull is built are copies of like elements' compounds, so a missing competing phase is likelier than usual.", "Radium has no stable isotope, so this crystal is radioactive.", "The gap in r²SCAN+rVV10 is typically 20 to 30% too narrow, by our tests.", "With spin–orbit coupling a gap in r²SCAN+rVV10 is usually too narrow, so it needn't be nearer the real one than the gap without."], "values": {"formation_energy_eV_per_atom": -1.984, "energy_above_hull_meV_per_atom": 22, "cohesive_energy_eV_per_atom": 4.11, "band_gap_eV": 2.09, "gap_is_direct": false, "least_direct_gap_eV": 2.11, "density_g_per_cm3": 5.96, "volume_Å3_per_atom": 44.47, "magnetic_order": "none", "formation_energy_with_spin_orbit_eV_per_atom": -1.979, "band_gap_with_spin_orbit_eV": 1.8, "least_direct_gap_with_spin_orbit_eV": 1.82, "dimensions_of_bonding": 3, "is_polar": false, "nearest_neighbours_Å": {"Sr–Te": 3.44, "Ra–Te": 3.54}, "neighbours": {"Ra1": "6 Te at 3.64 Å [RaTe₆ octahedron]", "Ra2": "6 Te at 3.54 Å [RaTe₆ octahedron, angles 87 to 93°]", "Sr": "6 Te (2 at 3.44 and 4 at 3.45 Å) [SrTe₆ octahedron, angles 87 to 93°]", "Te1": "2 Sr at 3.45 Å and 4 Ra (2 at 3.54 and 2 at 3.64 Å)", "Te2": "1 Sr at 3.44 Å and 5 Ra (4 at 3.54 and 1 at 3.64 Å)"}, "lowest_mixture_of_other_formulas": [{"formula": "RaTe", "space_group": "Fm-3m", "share_of_atoms": 0.75, "formation_energy_eV_per_atom": -1.994, "structure_is_by_analogy": true}, {"formula": "SrTe", "space_group": "Fm-3m", "share_of_atoms": 0.25, "formation_energy_eV_per_atom": -2.04, "structure_is_from": "the Materials Project"}], "energy_above_that_mixture_meV_per_atom": 22}, "structure": {"cell": {"a": 10.027, "b": 14.169, "c": 5.008}, "sites": [["Ra", "2a", 0, 0, 0], ["Ra", "4f", 0.25, 0.25, 0.5], ["Sr", "2b", 0.5, 0, 0], ["Te", "4h", 0.2631, 0, 0.5], ["Te", "4i", 0, 0.257, 0]], "relaxed_in": "r²SCAN+rVV10", "before_relaxation": {"source": "a guess, made by putting other elements into another crystal's structure, with its cell estimated from like compounds, by learned potentials and a fit to DFT's volumes", "space_group": "Cmmm", "cell": {"a": 10.051, "b": 14.214, "c": 5.026}, "sites": [["Ra", "2a", 0, 0, 0], ["Ra", "4f", 0.25, 0.25, 0.5], ["Sr", "2b", 0.5, 0, 0], ["Te", "4h", 0.2689, 0, 0.5], ["Te", "4i", 0, 0.2591, 0]]}}, "notes_on_the_results": {"notes": ["Through its 6 Te, Ra1 shares edges with 10 Ra and 2 Sr, and corners with 6 Sr. Through its 6 Te, Ra2 shares edges with 8 Ra and 4 Sr, and corners with 6 Ra (Ra–Te–Ra 176 to 177°). Through its 6 Te, Sr shares edges with 10 Ra and 2 Sr, and corners with 6 Ra.", "The relaxed crystal is itself among the listed phases, one built by analogy with a form of Ba₃SrTe₄.", "No moments survive from a start with parallel spins.", "The band gap is indirect, from Γ to the zone-boundary point k = (0, 1, 0.5). The least direct gap lies at Γ. Here k is in the reciprocal axes of the conventional cell."]}, "run_times": {"relaxation_and_ground_state": ["The learned potential PET-MAD, first guess at the structure, which DFT may not use (8 atoms): 9 s on 4 vCPUs (AMD EPYC).", "r²SCAN+rVV10 single point, 2 runs (8 atoms): 13 s (16 k-points) and 41 s (32 k-points, spin-polarised) on 4 vCPUs (AMD EPYC).", "r²SCAN+rVV10 relaxation (8 atoms, 32 k-points, 7 steps): 1.9 min on 4 vCPUs (AMD EPYC).", "r²SCAN+rVV10 relaxation (8 atoms, 120 k-points, 3 steps): 47 s on 16 vCPUs (Intel Xeon).", "r²SCAN+rVV10 single point with band energies, 2 runs (8 atoms, 32 k-points): 22 s (bands at 33 k-points) and 24 s (bands at 8 k-points) on 4 vCPUs.", "r²SCAN+rVV10+SOC single point with band energies, 2 runs (8 atoms, 16 k-points): 41 s (bands at 9 k-points) and 6.7 min (with a search for the band edges over many further k-points) on 16 vCPUs (Intel Xeon).", "Together these used 2.4 vCPU-hours."]}}